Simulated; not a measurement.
{"formula": "IrInGe", "space_group": "P4/nmm", "property": "Mössbauer parameters", "of": {"nucleus": "193Ir"}, "method": {"name": "r²SCAN", "program": "dft", "known_error": "These runs use's own PAW data, which differ from the ground state's."}, "notes": ["Spin–orbit coupling is left out, which can move the gradients at and beside Ir and In. In our tests it moved some heavy elements' by next to nothing, and Bi's in Bi₂Se₃ by over half."], "values": {"sites": {"Ir": {"isomer_shift_mm_per_s": 0.56, "quadrupole_splitting_mm_per_s": 0.25, "Vzz_1e21_V_per_m2": 1.6, "asymmetry": 0, "Vzz_axis": "along c"}}}, "structure": {"origin_choice": 2, "cell": {"a": 4.337, "c": 6.107}, "sites": [["Ir", "2c", 0.25, 0.25, 0.2957], ["In", "2a", 0.75, 0.25, 0], ["Ge", "2b", 0.75, 0.25, 0.5]], "relaxed_in": "r²SCAN", "starting_structure": "a guess, made by putting other elements into another crystal's structure, and relaxing or resizing it with learned potentials"}, "ground_state": {"method": "r²SCAN", "program": "dft", "energy_above_hull_meV_per_atom": 30, "magnetic_order": "none"}, "notes_on_the_results": {"notes": ["The parameters are for atoms at rest. Velocities are for the γ ray of 73 keV. The splitting has the sign of eQVzz, for the ground level's tabulated quadrupole moment Q of +751 mb (Stone, IAEA, INDC(NDS)-0833, 2021).", "At Ir, a coarser mesh of k-points changes the quadrupole splitting by 0.03 mm/s.", "By Löwdin's projections in the DFT code, Ir's d orbitals hold 8.18 electrons, and dxy + dx²−y² − (dxz + dyz)/2 − dz² is −0.06, with z along the axis of Vzz. These counts move charge from anions to cations, so they compare only between sites with like neighbours, and to about 0.03 electron. A positive imbalance makes Vzz more positive, but uneven p orbitals, which aren't counted, often outweigh it.", "The isomer shift is against Ir metal, from the density at the nucleus by a straight line that is fitted to the measured shifts of 7 sites. So few sites make the known error itself unsure, and five of them are complex ions, which we calculated in salts of our own choice."]}, "run_times": {"this_property": ["r²SCAN single point with electric field gradients (6 atoms, 3,528 k-points): 61 s on 4 vCPUs (Intel Xeon).", "r²SCAN single point with electric field gradients on a coarser k-mesh as a check (6 atoms, 1,694 k-points): 14 s on 4 vCPUs (Intel Xeon).", "r²SCAN single point (6 atoms, 768 k-points): 13 s on 4 vCPUs (AMD EPYC).", "Together these used 5.9 vCPU-minutes."]}}